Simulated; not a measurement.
{"formula": "Mg5ZrRh6", "space_group": "Cmmm", "property": "orbital make-up of the electronic states", "method": {"name": "r²SCAN, with Löwdin's projections of the states", "program": "our DFT code", "known_error": "In our tests on 61 crystals, our DFT code and VASP agreed within 0.05 eV on a centre and 1 point on a share nine times in ten, but another choice of orbitals often changes a share by 10 to 60% of itself, and typically moves a centre by 0.1 eV, or by 0.3 for an early metal's d and 0.7 for a metal's p."}, "notes": ["Our DFT code projects the states on free atoms' orbitals, made orthogonal by Löwdin's method, and our own script averages over energy, so counts and shares are approximate.", "A shell's centre is the mean energy of the middle 80% of its filled states, over all its element's atoms, and its marks are the means around their 10% and 90% points. Its count includes its share of the bonds, so a formally empty shell has one too.", "Energies are from the Fermi level, and states are counted down to −12 eV, or −17 for Zr 4d. A shell may have gaps between its marks, so its centre is a mean and needn't be a level. Weight in a distant band can pull a mark far out, and the centre too.", "Densities of states are of both spins, and are converged to about 5%, except beside narrow peaks and in dips. Those at the Fermi level are averaged over about 0.1 eV, so beside a steep edge they take in its tail.", "The rest of the states lies in shells that aren't named, such as most elements' outer s, or in no orbital, as between the atoms. Most metals' empty p shells aren't projected on, so their neighbours' counts and shares take in part of that weight."], "values": {"filled_shells": {"Zr 4d": {"electrons_per_atom": 3.0, "centre_eV": -2.87, "lower_mark_eV": -4.3, "upper_mark_eV": -1.1}, "Rh 4d": {"electrons_per_atom": 8.7, "centre_eV": -2.06, "lower_mark_eV": -3.6, "upper_mark_eV": -0.8}}, "states_at_the_fermi_level_per_eV_per_atom": 0.39, "mean_states_per_eV_per_atom_in_ranges_from_the_fermi_level": {"−1.5 to 0 eV": 1.18, "−0.3 to 0 eV": 0.44, "0 to 0.3 eV": 0.37, "0 to 1.5 eV": 0.27}, "shares_at_the_fermi_level_percent": {"Rh 4d": 58, "Zr 4d": 6, "the rest": 35}, "states_at_the_fermi_level_per_eV_per_atom_of_its_element": {"Zr 4d": 0.29, "Rh 4d": 0.46}}, "structure": {"cell": {"a": 4.419, "b": 13.191, "c": 6.258}, "sites": [["Mg", "2a", 0, 0, 0], ["Mg", "4i", 0, 0.3333, 0], ["Mg", "4j", 0, 0.3297, 0.5], ["Zr", "2d", 0, 0, 0.5], ["Rh", "4l", 0, 0.5, 0.249], ["Rh", "8n", 0, 0.1658, 0.2492]], "relaxed_in": "r²SCAN", "starting_structure": "a calculated one from the Alexandria database"}, "ground_state": {"method": "r²SCAN", "program": "our DFT code", "energy_above_hull_meV_per_atom": 0, "magnetic_order": "none"}, "notes_on_the_results": {"notes": ["Within 1.5 eV of the Fermi level the density of states, per eV and atom and averaged over about 0.1 eV, is highest (2.08) at −1.20 eV. Within 1.5 eV of the Fermi level it is lowest (0.14) at +0.95 eV."]}, "run_times": {"this_property": ["Our DFT code, r²SCAN single point with density of states (12 atoms, 486 k-points, 2,816-point k-mesh for the density of states): 32 s on 16 vCPUs (AMD EPYC)."]}}